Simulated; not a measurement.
{"formula": "HfO2", "space_group": "Pnma", "property": "point defect", "of": {"defect": "Sc on Hf's site"}, "method": {"name": "HSE06 supercell at one k-point, with the atoms held where r²SCAN left them after a search in PBEsol, and corrected for its size", "program": "VASP 6.6.1, with our DFT code for the band gap and the permittivities, and pydefect 0.10.1 for the correction"}, "notes": ["Charges from +1 to −1 were calculated, in a supercell of 96 atoms whose images lie 10.8 Å apart. There, at one mean-value k-point, away from Γ, VASP relaxed ten defect structures with PBEsol, and then, with r²SCAN, the best at each charge that the defect held. A relaxation stops, often at its first step in the second functional, once it is predicted to gain under 4 meV more in the first or 8 meV in the second, and that gain is counted. One that runs out of steps may have up to 50 meV left. The size correction (after Kumagai and Oba) uses a static permittivity of 25 to 27 by axis.", "Where Sc has a partly filled d or f shell, its levels are less sure, since its structures and spins come from semilocal functionals, and a hybrid too can misplace such a shell.", "This Sc has no valence electron left to give once the defect's charge is −1, so at +1 the further holes are on the host's atoms. Only the nearest neighbours are listed, so longer bonds may be left out.", "The remaining notes are on the crystal's structure and ground state.", "The gap in r²SCAN is typically 20 to 30% too narrow, by our tests."], "caution": "Some of these results are doubtful; see the notes after them.", "values": {"host_band_gap_eV": 4.98, "stable_charges": [1, -1], "transition_levels": [{"charges": "+1/-1", "above_valence_band_eV": 0.84, "below_conduction_band_eV": 4.14}]}, "structure": {"cell": {"a": 5.541, "b": 3.317, "c": 6.468}, "sites": [["Hf", "4c", 0.2479, 0.25, 0.109], ["O", "4c", 0.3602, 0.25, 0.4244], ["O", "4c", 0.4775, 0.25, 0.8404]], "relaxed_in": "r²SCAN", "starting_structure": "a calculated one from the Materials Project"}, "ground_state": {"method": "r²SCAN", "program": "our DFT code", "energy_above_hull_meV_per_atom": 116, "magnetic_order": "none"}, "notes_on_the_results": {"notes": ["VASP then ran HSE06 on three of the defect's structures and on the perfect cell, with the atoms held. Those are the states that were stable in r²SCAN or might become so, with any other spin that lay lowest in PBEsol but that neither of the two could hold, and the hybrid hasn't tested any other charge. The valence-band top is the perfect cell's highest level, moved by r²SCAN's step from its k-point to the true top, and the gap of 5.0 eV is HSE06's by our DFT code. These values leave out spin–orbit coupling, which narrows the ground state's gap by 0.05 eV.", "As the Fermi level rises through the gap, the defect's charge goes from +1 to −1. (+1/−1) lies 0.84 eV above the valence-band top and 4.14 eV below the conduction-band bottom. It takes more than one electron at once (negative U), and there the charge 0 lies 0.41 eV higher.", "Counting from the valence-band top, the study from r²SCAN's energies, in the same gap, has (+1/−1) at 0.68 eV.", "At a charge of −1, it has 9 O at 2.12 to 2.68 Å, where Hf had 9 O at 2.13 to 2.56 Å. At a charge of +1, it has 7 O at 2.01 to 2.74 Å, where Hf had 9 O at 2.13 to 2.56 Å (of which 2 O are now 2.61 to 2.94 Å away), and lies 0.4 Å off the site, and one O atom has moved 1.1 Å off its site, and two O have formed a bond of 1.52 Å.", "At a charge of +1, HSE06 leaves a force of 1.2 eV/Å, net of any in the perfect cell, on an atom, so that state might gain up to some tenths of an eV by relaxing.", "HSE06 often makes so wide a gap too narrow, by a few tenths of an eV or, in the widest, by over 2 eV, so levels may lie further from one edge or both than is given, and one just inside the true gap may be missed.", "The remaining notes are on the crystal's structure and ground state.", "The crystal lies 116 meV per atom above another structure of this formula, a measured one (COD 1528988) in space group P2_1/c."], "on_the_method": {"known_error": "Only two deep acceptors' levels were checked, which were 0.06 and 0.13 eV deeper than measured."}}, "run_times": {"this_property": ["Our DFT code, r²SCAN single point (12 atoms, 72 k-points): 4 s on 4 vCPUs (Intel Xeon 6975P-C).", "Our DFT code, HSE06 single point (12 atoms, 54 k-points): 21 s on 16 vCPUs (AMD EPYC).", "Our DFT code, r²SCAN single point with band energies (12 atoms, 250 k-points, bands at 4 k-points): 8 s on 4 vCPUs (AMD EPYC 9R45).", "Our DFT code, r²SCAN DFPT Γ-point phonons, permittivity and Born charges with their ground state (12 atoms, 72 k-points, further k-points of its own for the field's response): 21 s on 16 vCPUs (AMD EPYC).", "pydefect, finite-size charge corrections, 20 runs: 2 to 3 s each on 4 vCPUs, summing to 44 s.", "Its runs, timed or not, include those on the perfect crystal, and the semilocal search for the defect's structures."]}}